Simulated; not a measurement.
{"formula": "TiFe3Rh4", "space_group": "P4/mmm", "property": "relaxed structure and formation energy", "method": {"name": "r²SCAN", "program": "dft", "known_error": "On magnetic metals in our tests, it missed measured formation enthalpies by 0.08 eV per atom and volumes by 2% on average. Its competing phases and elements may have used any of our builds. Put on one zero, their energies agreed within 0.13 meV per atom in nine of ten, but about one magnetic run in fifty ended in another state."}, "notes": ["A learned potential took the relaxation's first steps, and DFT finished it. No distortion of lower symmetry was looked for, except any that an order of spins or orbitals brings, so the crystal may be unstable against one.", "The hull is built from a list of measured and predicted phases of these elements, in the same method. Most of those were relaxed by a learned potential and then loosely by DFT, which in a few left the potential's cell as it was.", "In our tests the cohesive energies of 22 transition metals missed by 0.4 eV per atom on average, and a compound carries its elements' errors in proportion.", "The states at the Fermi level are averaged over about 0.1 eV.", "A label such as Fe1 counts that element's sites, in the structure's order.", "The formation energy is relative to ω-Ti (lower in r²SCAN than its usual form), ferromagnetic bcc Fe and fcc Rh.", "Our list of phases has no other structure of this formula, so none was compared.", "r²SCAN puts the magnetic metals Cr, Fe and Co too low in energy beside many of their compounds, so one that has been made can seem unstable, most of all where that element is among its competing phases. In our tests, the formation energies of CoSb, Co₂P, Zr₂Co, HfCo₂, FeGe, FeSi and Cr₃Si lay about 0.1 to 0.2 eV per atom above measured ones, but those of Pt's alloys with Cr or Fe (CrPt₃, FePt, FePt₃ and Fe₃Pt) lay about as far below.", "The calculation leaves out spin–orbit coupling, which is strong on Rh, and can change or remove the moments, and with them the order and any gap.", "r²SCAN can give a metal moments that are too large, or that the real one lacks, and can choose the wrong order."], "structure": {"cell": {"a": 4.203, "c": 6.19}, "sites": [["Ti", "1a", 0, 0, 0], ["Fe", "1b", 0, 0, 0.5], ["Fe", "1c", 0.5, 0.5, 0], ["Fe", "1d", 0.5, 0.5, 0.5], ["Rh", "4i", 0, 0.5, 0.252]], "relaxed_in": "r²SCAN", "before_relaxation": {"source": "a calculated one from the Alexandria database", "space_group": "P4/mmm", "cell": {"a": 4.308, "c": 5.981}, "sites": [["Ti", "1a", 0, 0, 0], ["Fe", "1b", 0, 0, 0.5], ["Fe", "1c", 0.5, 0.5, 0], ["Fe", "1d", 0.5, 0.5, 0.5], ["Rh", "4i", 0, 0.5, 0.2516]]}}, "values": {"formation_energy_eV_per_atom": -0.382, "energy_above_hull_meV_per_atom": 48, "cohesive_energy_eV_per_atom": 5.44, "band_gap_eV": 0.0, "states_at_fermi_level_per_eV_per_atom": 0.96, "unenhanced_sommerfeld_coefficient_mJ_per_K2_per_mol_of_atoms": 2.27, "density_g_per_cm3": 9.52, "volume_Å3_per_atom": 13.67, "magnetic_order": "ferromagnetic", "kind_of_order_is_decided_in_this_method": true, "net_moment_μB_per_formula_unit": 13.16, "dimensions_of_bonding": 3, "is_polar": false, "nearest_neighbours_Å": {"Fe–Rh": 2.6, "Ti–Rh": 2.62}, "neighbours": {"Ti": "8 Rh at 2.62 Å and 6 Fe (4 at 2.97 and 2 at 3.09 Å)", "Fe1": "8 Rh at 2.60 Å, 4 Fe at 2.97 Å and 2 Ti at 3.09 Å", "Fe2": "8 Rh at 2.62 Å and 4 Ti at 2.97 Å", "Fe3": "8 Rh at 2.60 Å and 4 Fe at 2.97 Å", "Rh": "6 Fe (4 at 2.60 and 2 at 2.62 Å), 2 Ti at 2.62 Å and 6 Rh (4 at 2.97, 1 at 3.07 and 1 at 3.12 Å)"}, "lowest_mixture_of_other_formulas": [{"formula": "Fe5Rh3", "space_group": "Cmmm", "share_of_atoms": 0.375, "formation_energy_eV_per_atom": -0.212, "structure_is_from": "Alexandria"}, {"formula": "TiRh2", "space_group": "Pnma", "share_of_atoms": 0.375, "formation_energy_eV_per_atom": -0.785, "structure_is_from": "OQMD"}, {"formula": "Fe9Rh7", "space_group": "Pm-3m", "share_of_atoms": 0.25, "formation_energy_eV_per_atom": -0.226, "structure_is_by_analogy": true}], "energy_above_that_mixture_meV_per_atom": 48}, "run_times": {"relaxation_and_ground_state": ["The learned potential PET-OMat, first guess at the structure, which DFT may not use (8 atoms): 8 s on 4 vCPUs (AMD EPYC).", "r²SCAN single point, 16 runs: from 9 s (8 atoms, 392 k-points, light settings) to 28 s (8 atoms, 768 k-points, spin-polarised) on 4 vCPUs, summing to 4.2 min.", "r²SCAN single point, 7 runs (spin-polarised, light settings): from 9 s to 54 s (both of those: 16 atoms, 200 k-points) on 16 vCPUs, summing to 3.1 min.", "r²SCAN relaxation, 7 runs (8 atoms, spin-polarised): from 6 s (360 k-points, 4 steps) to 17 s (810 k-points, 5 steps) on 16 vCPUs (AMD EPYC), summing to 83 s.", "r²SCAN single point with band energies (8 atoms, 810 k-points, bands at 193 k-points, spin-polarised): 13 s on 16 vCPUs (AMD EPYC).", "Together these used 93 vCPU-minutes."]}}